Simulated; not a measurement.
{"formula": "BaMn2Sb2", "space_group": "I4/mmm", "property": "sound speeds, the Debye temperature, and rough estimates of the thermal conductivity", "method": {"name": "Christoffel's equation for sound, starting from the crystal as relaxed in BEEF-vdW", "program": "VASP 6.6.1", "run_in": "BEEF-vdW", "by_quantity": ["Debye temperature, longitudinal speed of sound, transverse speed of sound: BEEF-vdW, from the elastic constants"], "in_general": "The elastic constants, from strained cells in the ground state's own method, give the speeds and the Debye temperature. Cahill's model gives the conductivity of a glass, and Slack's formula a rough one for the crystal, with no scattering calculated and the anharmonicity guessed from Poisson's ratio. In our test on 51 measured crystals, with r²SCAN's elastic constants, Slack's was typically off by a factor of 2.6, either way. The ground state's own program gives the stresses. Our own scripts fit the elastic constants to them, and apply the published formulas."}, "structure": {"cell": {"a": 4.437, "c": 14.396}, "sites": [["Ba", "2a", 0, 0, 0], ["Mn", "4d", 0, 0.5, 0.25], ["Sb", "4e", 0, 0, 0.3638]], "relaxed_in": "BEEF-vdW", "starting_structure": "a calculated one from the Materials Project"}, "values": {"longitudinal_sound_speed_of_a_polycrystal_in_km/s": 3.19, "shear_sound_speed_of_a_polycrystal_in_km/s": 1.77, "Debye_mean_of_the_sound_speeds_in_km/s": 1.95, "highest_sound_speed_in_any_direction_in_km/s": 3.48, "lowest_sound_speed_in_any_direction_in_km/s": 1.59, "acoustic_impedance_of_a_polycrystal_in_MRayl": 18.3, "Debye_temperature_from_the_elastic_constants_in_K": 191, "least_lattice_thermal_conductivity_at_300_K_by_Cahill's_model_in_W/(m_K)": 0.39, "lattice_thermal_conductivity_at_300_K_by_Slack's_formula_in_W/(m_K)": 2.7}, "notes_on_the_results": {"notes": ["Sound, from the elastic constants by VASP's BEEF-vdW: in a polycrystal 3.19 km/s lengthwise and 1.77 in shear, from a bulk modulus of 34.5 GPa, a shear modulus of 17.9 GPa and a density of 5.75 g/cm³. Its acoustic impedance is 18.3 MRayl.", "The three waves' speeds in km/s are 3.48, 1.82 and 1.67 along a; 2.87, 1.67 and 1.67 along c. Over all directions they range from 1.59 to 3.48.", "Debye temperature: 191 K, from a mean speed of 1.95 km/s, which is over the single crystal's directions and weights the slowest waves most.", "Cahill's model gives 0.39 W/(m K) at 300 K for the conductivity that its lattice would have as a glass, which is roughly the least that it could have.", "Slack's formula gives 2.7 W/(m K) at 300 K, for 5 atoms in the primitive cell and a Grüneisen parameter of 1.65, which is only guessed from Poisson's ratio, 0.28. No scattering of phonons was calculated."]}, "run_times": {"this_calculation": ["The learned potential PET-OMat, finite-difference Hessian to precondition DFT's relaxation, 5 runs (5 atoms): 10 to 12 s each on 4 vCPUs (AMD EPYC), summing to 54 s.", "VASP, BEEF-vdW relaxation in a fixed cell for the elastic constants, 5 runs (5 atoms, 15×15×15 k-mesh, spin-polarised): from 17 min (3 steps) to 2.1 h (5 steps) on 16 vCPUs, summing to 6.5 h.", "Together these used 104 vCPU-hours."]}}